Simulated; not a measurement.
{"material": "amorphous Zn₅₈Sn₃₁Mg₁₁ oxide", "nominal_atomic_percent": {"Mg": 4.76, "O": 56.71, "Sn": 13.42, "Zn": 25.11}, "how_its_cells_were_made": "The learned potential PET-MAD-S 1.6 cooled 6 melts of about 100 atoms (starting temperature 3100 to 4100 K) at 69 to 90 K/ps, with its pressure corrected to DFT's, to 45% of their starting temperature, and then to 300 K in a few ps. VASP, in r²SCAN+rVV10 without spin, then relaxed each glass's atoms and volume at 0 K. Springs kept the hot anions from pairing. So fast a quench leaves more disorder than a real glass has, and the composition may really crystallise or unmix.", "cell": "Number 2 of 6. One cell's values scatter about the glass's.", "atoms_in_the_cell": {"Mg": 4, "O": 57, "Sn": 14, "Zn": 25}, "structure": {"method": "A learned potential's quench, last relaxed in r²SCAN+rVV10 by our DFT code.", "cubic_cell_side_angstrom": 10.667, "positions_angstrom": {"Mg": [[9.83, 0.67, 3.41], [5.0, 9.12, 9.59], [6.53, 3.6, 0.4], [10.25, 0.44, 0.65]], "O": [[0.47, 2.05, 4.39], [7.67, 3.39, 6.35], [4.62, 8.83, 4.85], [1.69, 3.71, 0.97], [1.1, 5.61, 3.03], [0.39, 9.91, 2.5], [1.27, 7.07, 0.14], [9.21, 7.27, 1.48], [7.22, 7.12, 4.8], [4.61, 7.21, 9.68], [1.62, 8.07, 7.92], [5.92, 0.15, 10.17], [9.91, 7.4, 4.35], [3.9, 5.29, 1.31], [8.75, 8.58, 6.88], [6.52, 8.74, 8.35], [7.4, 6.47, 10.01], [8.36, 0.57, 8.11], [2.78, 5.1, 8.94], [6.55, 6.04, 7.31], [5.56, 1.37, 7.38], [7.03, 10.2, 5.47], [10.5, 1.89, 1.9], [8.02, 9.8, 3.16], [9.08, 4.69, 4.3], [1.08, 5.33, 7.02], [8.74, 9.91, 0.35], [0.86, 9.87, 10.51], [3.14, 3.16, 3.68], [5.25, 1.68, 4.61], [9.79, 1.85, 10.04], [1.71, 7.79, 5.21], [10.0, 10.19, 5.08], [7.22, 2.64, 9.61], [3.8, 9.84, 7.92], [5.29, 2.65, 1.59], [9.11, 5.9, 6.93], [4.6, 4.01, 7.21], [3.53, 9.86, 0.06], [2.38, 10.43, 5.22], [8.15, 1.9, 3.64], [6.3, 4.24, 4.35], [10.1, 2.6, 7.05], [5.95, 7.95, 1.55], [2.7, 0.94, 1.88], [4.22, 5.92, 3.97], [9.85, 7.59, 9.04], [2.89, 8.22, 2.48], [10.42, 4.91, 9.56], [9.24, 4.51, 1.57], [5.37, 10.56, 2.36], [5.33, 4.62, 9.84], [4.03, 6.98, 6.72], [0.86, 10.61, 7.71], [3.83, 2.07, 9.77], [2.58, 2.14, 6.65], [6.51, 4.95, 1.81]], "Sn": [[6.61, 0.57, 3.75], [1.56, 2.52, 2.64], [4.75, 4.28, 2.96], [7.96, 7.25, 8.2], [7.61, 5.31, 5.65], [9.85, 6.0, 2.89], [5.6, 6.3, 0.51], [4.53, 0.93, 0.76], [3.16, 8.77, 6.27], [2.08, 9.67, 1.45], [6.73, 10.44, 7.39], [8.49, 8.8, 4.89], [4.68, 5.81, 8.2], [1.15, 6.36, 8.94]], "Zn": [[2.13, 9.66, 9.06], [10.2, 8.39, 0.16], [10.13, 4.37, 7.69], [4.73, 8.74, 2.89], [10.37, 1.17, 8.44], [3.41, 1.43, 4.89], [7.83, 3.75, 2.94], [9.04, 5.8, 0.05], [10.46, 3.36, 0.35], [0.23, 6.6, 5.85], [3.6, 1.13, 7.93], [5.45, 2.83, 8.75], [2.0, 5.75, 1.29], [2.56, 3.99, 7.09], [0.9, 9.3, 4.28], [2.54, 6.74, 3.79], [7.67, 8.78, 1.48], [8.21, 2.57, 7.99], [0.97, 1.02, 6.02], [5.74, 2.97, 5.93], [5.29, 7.03, 5.14], [10.46, 9.02, 7.62], [3.32, 3.88, 10.45], [7.79, 0.7, 10.09], [9.42, 2.81, 5.18]]}}, "density": {"method": "The volume that VASP's r²SCAN+rVV10 gave after the learned potential's quench.", "known_error": "It was 4% from the measured density (root mean square) in 45 oxide glasses and dense films.", "g_per_cm3": 5.89}, "thermal_conductivity": {"method": "Calculated by the harmonic theory of Allen and Feldman, in r²SCAN+rVV10 without spin, by our plane-wave PAW DFT code. That relaxed the cell's atoms again at its volume, to 0.003 eV/Å, and found its force constants by perturbation theory, at 500 eV and Γ. They were interpolated to 4×4×4 wavevectors, with the long-ranged forces of the Born charges. A mode's diffusivity sums its couplings to the others by the heat flux, and we gave that sum's delta function a Gaussian's standard deviation of 1 meV, which is four spacings of the lower half of the modes. The modes have Bose–Einstein statistics, and the structure is frozen at every temperature. Anharmonicity, the long free paths of sound waves, any electrons' heat and a film's interfaces are left out.", "known_error": "It usually reads low, and it failed its check on films. For about 55 bulk oxide glasses at room temperature, it gave a median 0.8 of the measured value, and 0.65 to 1.1 for eight in ten. About a quarter of those were measured as diffusivities, which we multiplied by our own heat capacities. For 19 oxide and nitride films the median was 0.8 too, but that range was 0.5 to 1.6, and it predicted the changes between one laboratory's films no better than assuming none. In–Zn and In–Ga–Zn oxides read 0.45 to 0.75, and no oxide of Hf or Zr could be checked. Other temperatures are nearly unchecked, and the cold values can be much lower still, as Si₃N₄'s was at 100 K.", "at_300_k_w_per_m_k": 0.849, "along_x_y_and_z_at_300_k_w_per_m_k": [0.852, 0.817, 0.877], "by_temperature_w_per_m_k": {"100 K": 0.473, "150 K": 0.625, "200 K": 0.729, "250 K": 0.8, "300 K": 0.849, "400 K": 0.907, "500 K": 0.939, "600 K": 0.958}}, "dielectric_response": {"method": "Perturbation theory in r²SCAN+rVV10 by our DFT code, on a shifted 2×2×2 mesh, with the ions' part from the harmonic modes at Γ. One soft mode can dominate that part in a cell.", "known_error": "These weren't themselves checked against measurements. In 356 oxide cells both constants were a median 2% above those of a method in VASP, whose static constant erred by about 25% against measured oxides. That one was 1.6 to 1.8 times too high for five of nine films with much La or Zr, and only 0.4 to 0.6 of the four highest measured constants, those of Nb₂O₅, SrTa₂O₆, LaLuO₃ and a bismuth borate.", "electronic_dielectric_constant": 4.2, "static_dielectric_constant": 13.3, "mean_born_charges_e": {"Mg": 2.03, "O": -2.06, "Sn": 3.98, "Zn": 2.15}}, "run_times": ["r²SCAN+rVV10 relaxation, perturbation theory with a field and Allen–Feldman sums in our DFT code (100 atoms): 571 s on 16 vCPUs (AMD EPYC)."]}